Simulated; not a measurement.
{"formula": "Mg4Sc3S8", "space_group": "C2/m", "property": "relaxed structure and formation energy", "method": {"name": "r²SCAN", "program": "dft", "known_error": "On compounds other than oxides and halides in our tests, it missed measured formation enthalpies by 0.06 eV per atom and volumes by 1.6% on average. Its competing phases and elements may have used any of our builds. Put on one zero, their energies agreed within 0.13 meV per atom in nine of ten, but about one magnetic run in fifty ended in another state."}, "notes": ["A learned potential took the relaxation's first steps, and DFT finished it. No distortion of lower symmetry was looked for, except any that an order of spins or orbitals brings, so the crystal may be unstable against one.", "The hull is built from a list of measured and predicted phases of these elements, in the same method. Most of those were relaxed by a learned potential and then loosely by DFT, which in a few left the potential's cell as it was.", "In our tests the cohesive energies of 22 transition metals missed by 0.4 eV per atom on average, and a compound carries its elements' errors in proportion.", "The states at the Fermi level are averaged over about 0.1 eV.", "A label such as Mg1 counts that element's sites, in the structure's order.", "The formation energy is relative to hcp Mg, hcp Sc (ferromagnetic in r²SCAN, unlike the real metal; the moments lower that metal by about 40 meV per Sc atom) and orthorhombic S₈.", "Our list of phases has no other structure of this formula, so none was compared."], "structure": {"cell": {"a": 10.362, "b": 10.382, "c": 7.351, "beta": 134.73}, "sites": [["Mg", "2a", 0, 0, 0], ["Mg", "2d", 0, 0.5, 0.5], ["Mg", "4e", 0.25, 0.25, 0], ["Sc", "2b", 0, 0.5, 0], ["Sc", "4f", 0.25, 0.25, 0.5], ["S", "4g", 0, 0.249, 0], ["S", "4h", 0, 0.2528, 0.5], ["S", "4i", 0.2499, 0, 0.5], ["S", "4i", 0.2569, 0, 0.0128]], "relaxed_in": "r²SCAN", "before_relaxation": {"source": "a calculated one from the Alexandria database", "space_group": "C2/m", "cell": {"a": 10.394, "b": 10.411, "c": 7.372, "beta": 134.71}, "sites": [["Mg", "2a", 0, 0, 0], ["Mg", "2d", 0, 0.5, 0.5], ["Mg", "4e", 0.25, 0.25, 0], ["Sc", "2b", 0, 0.5, 0], ["Sc", "4f", 0.25, 0.25, 0.5], ["S", "4g", 0, 0.2491, 0], ["S", "4h", 0, 0.2522, 0.5], ["S", "4i", 0.2493, 0, 0.5004], ["S", "4i", 0.2568, 0, 0.0125]]}}, "values": {"formation_energy_eV_per_atom": -1.868, "energy_above_hull_meV_per_atom": 61, "cohesive_energy_eV_per_atom": 4.71, "band_gap_eV": 0.0, "states_at_fermi_level_per_eV_per_atom": 0.19, "unenhanced_sommerfeld_coefficient_mJ_per_K2_per_mol_of_atoms": 0.45, "density_g_per_cm3": 2.89, "volume_Å3_per_atom": 18.73, "magnetic_order": "none", "dimensions_of_bonding": 3, "is_polar": false, "nearest_neighbours_Å": {"Mg–S": 2.54, "Sc–S": 2.59}, "neighbours": {"Mg1 and Mg3": "6 S at 2.58 to 2.61 Å [MgS₆ octahedron]", "Mg2": "6 S (2 at 2.54, 2 at 2.57 and 2 at 2.59 Å) [MgS₆ octahedron]", "Sc1 and Sc2": "6 S at 2.59 to 2.61 Å [ScS₆ octahedron]", "S1": "3 Mg (1 at 2.58 and 2 at 2.59 Å) and 3 Sc at 2.61 Å", "S2": "3 Mg (1 at 2.57 and 2 at 2.61 Å) and 2 Sc at 2.59 Å", "S3": "2 Mg at 2.59 and 2.61 Å and 3 Sc (2 at 2.60 and 1 at 2.61 Å)", "S4": "4 Mg (1 at 2.54 and 3 at 2.60 Å) and 1 Sc at 2.59 Å"}, "shortest_distances_of_other_pairs_Å": {"Mg–Mg": 3.67, "Mg–Sc": 3.67, "Sc–Sc": 3.68}, "lowest_mixture_of_other_formulas": [{"formula": "MgS", "space_group": "Fm-3m", "share_of_atoms": 0.533, "formation_energy_eV_per_atom": -1.677, "structure_is_from": "the Materials Project"}, {"formula": "Sc3S4", "space_group": "C2/m", "share_of_atoms": 0.467, "formation_energy_eV_per_atom": -2.217, "structure_is_by_analogy": true}], "energy_above_that_mixture_meV_per_atom": 61}, "notes_on_the_results": {"notes": ["Through its 6 S, Mg1 shares edges with 6 Mg and 4 Sc, and corners with 6 Sc. Through its 6 S, Mg2 shares edges with 6 Mg and 6 Sc. Through its 6 S, Mg3 shares edges with 4 Mg and 6 Sc, and corners with 6 Mg (Mg–S–Mg 177 to 180°). Through its 6 S, Sc1 shares edges with 6 Mg and 4 Sc, and corners with 6 Mg. Through its 6 S, Sc2 shares edges with 8 Mg and 2 Sc, and corners with 6 Sc (Sc–S–Sc 179 to 180°).", "No lower state came from starting with parallel spins. The first, coarse run had moments, which died in the relaxation."]}, "run_times": {"relaxation_and_ground_state": ["The learned potential PET-MAD, first guess at the structure, which DFT may not use (15 atoms): 13 s on 4 vCPUs (AMD EPYC).", "r²SCAN single point, 2 runs (15 atoms): 10 s (3×3×3 k-mesh, spin-polarised) and 10 s (5×5×5 k-mesh, light settings) on 4 vCPUs (AMD EPYC).", "r²SCAN single point, 3 runs (15 atoms): from 8 s (5×5×5 k-mesh, spin-polarised, light settings) to 11 s (300 k-points) on 16 vCPUs (AMD EPYC), summing to 28 s.", "r²SCAN relaxation, 2 runs (15 atoms, 5×5×5 k-mesh, spin-polarised, 4 steps): 16 to 18 s each on 16 vCPUs (AMD EPYC).", "r²SCAN single point with band energies (15 atoms, 180 k-points, bands at 239 k-points): 18 s on 16 vCPUs (AMD EPYC).", "Together these used 24 vCPU-minutes."]}}